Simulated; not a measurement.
{"formula": "Zr2TiNiPd3As4", "space_group": "Pm", "property": "orbital make-up of the electronic states", "method": {"name": "r²SCAN, with Löwdin's projections of the states", "program": "our DFT code", "known_error": "In our tests on 61 crystals, our DFT code and VASP agreed within 0.05 eV on a centre and 1 point on a share nine times in ten, but another choice of orbitals often changes a share by 10 to 60% of itself, and typically moves a centre by 0.1 eV, or by 0.3 for an early metal's d and 0.7 for a metal's p."}, "notes": ["Our DFT code projects the states on free atoms' orbitals, made orthogonal by Löwdin's method, and our own script averages over energy, so counts and shares are approximate.", "A shell's centre is the mean energy of the middle 80% of its filled states, over all its element's atoms, and its marks are the means around their 10% and 90% points. Its count includes its share of the bonds, so a formally empty shell has one too.", "Energies are from the Fermi level, and states are counted down to −12 eV, or −17 for Zr 4d, Ti 3d, As 4s and As 4p. A shell may have gaps between its marks, so its centre is a mean and needn't be a level. Weight in a distant band can pull a mark far out, and the centre too.", "Densities of states are of both spins, and are converged to about 5%, except beside narrow peaks and in dips. Those at the Fermi level are averaged over about 0.1 eV, so beside a steep edge they take in its tail.", "The rest of the states lies in shells that aren't named, such as most elements' outer s, or in no orbital, as between the atoms. Most metals' empty p shells aren't projected on, so their neighbours' counts and shares take in part of that weight."], "structure": {"cell": {"a": 6.474, "b": 3.858, "c": 7.568, "beta": 90.1}, "sites": [["Zr", "1a", 0, 0, 0], ["Zr", "1b", 0.0809, 0.5, 0.3828], ["Ti", "1a", 0.503, 0, 0.8768], ["Ni", "1b", 0.1698, 0.5, 0.7492], ["Pd", "1a", 0.3897, 0, 0.266], ["Pd", "1a", 0.908, 0, 0.6332], ["Pd", "1b", 0.6836, 0.5, 0.1319], ["As", "1a", 0.3084, 0, 0.5916], ["As", "1a", 0.7862, 0, 0.321], ["As", "1b", 0.2924, 0.5, 0.0482], ["As", "1b", 0.7676, 0.5, 0.8066]], "relaxed_in": "r²SCAN", "starting_structure": "a calculated one from the Open Quantum Materials Database"}, "values": {"filled_shells": {"Zr 4d": {"electrons_per_atom": 3.1, "centre_eV": -2.98, "lower_mark_eV": -7.6, "upper_mark_eV": -0.7}, "Ti 3d": {"electrons_per_atom": 2.9, "centre_eV": -2.21, "lower_mark_eV": -6.1, "upper_mark_eV": -0.6}, "Ni 3d": {"electrons_per_atom": 8.9, "centre_eV": -2.07, "lower_mark_eV": -3.8, "upper_mark_eV": -0.9}, "Pd 4d": {"electrons_per_atom": 9.2, "centre_eV": -3.78, "lower_mark_eV": -5.6, "upper_mark_eV": -1.8}, "As 4s": {"electrons_per_atom": 1.6, "centre_eV": -12.06, "lower_mark_eV": -12.8, "upper_mark_eV": -7.6}, "As 4p": {"electrons_per_atom": 3.8, "centre_eV": -4.14, "lower_mark_eV": -6.3, "upper_mark_eV": -1.2}}, "states_at_the_fermi_level_per_eV_per_atom": 0.12, "mean_states_per_eV_per_atom_in_ranges_from_the_fermi_level": {"−1.5 to 0 eV": 0.58, "−0.3 to 0 eV": 0.15, "0 to 0.3 eV": 0.35, "0 to 1.5 eV": 0.6}, "shares_at_the_fermi_level_percent": {"Ti 3d": 25, "Zr 4d": 22, "As 4p": 21, "Pd 4d": 14, "Ni 3d": 13, "As 4s": 1, "the rest": 4}, "states_at_the_fermi_level_per_eV_per_atom_of_its_element": {"Zr 4d": 0.15, "Ti 3d": 0.33, "Ni 3d": 0.17, "Pd 4d": 0.063, "As 4s": 0.003, "As 4p": 0.069}}, "ground_state": {"method": "r²SCAN", "program": "our DFT code", "energy_above_hull_meV_per_atom": 19, "magnetic_order": "none"}, "notes_on_the_results": {"notes": ["Within 1.5 eV of the Fermi level the density of states, per eV and atom and averaged over about 0.1 eV, is highest (0.96) at −0.75 eV. Within 1.5 eV of the Fermi level it is lowest (0.11) at −0.05 eV."]}, "run_times": {"this_property": ["Our DFT code, r²SCAN single point with density of states (11 atoms, 270 k-points, 1,530-point k-mesh for the density of states): 2.0 min on 16 vCPUs (AMD EPYC)."]}}